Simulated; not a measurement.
{"step": "TiCl* → Ti* + Cl*", "face": "TiN(100)", "about": "Part of a network of reactions for the thermal atomic layer deposition of TiN on itself. The slab was cut from the crystal at rev-vdW-DF2's lattice (a = 4.230 Å), and is 6.4 Å thick, with its lowest 50% of atoms held and N and Ti outermost. In rev-vdW-DF2 it had the lowest surface energy of 6 endings with the film's own formula, of 6 low-index faces that aren't polar, each in its smallest cell. In rev-vdW-DF2's tests of this slab with Cl, CO and an adatom, a finer k-mesh than the energies' moved an energy of adsorption by up to 0.03 eV (1.4%), a wider cell (where the site was the same) by 0.010 eV (0.5%), and more held layers by 0.12 eV (6.2%), where the percentages are of those energies' mean size. Its low work function can bring the program's warning of density in the vacuum, but 7.5 Å more vacuum moved the energies of NH₃, NH₂ and Br by under 0.001 eV (0.1% of their binding). Vibrations are taken on a rigid slab, so by the reduced mass the stretch of a bond to one of its N, other than H's, can be a quarter or more too low.", "method": "Plane-wave PAW DFT in our DFT code. rev-vdW-DF2 made the structures and vibrations, from starts that learned potentials proposed, and r²SCAN+rVV10, optB88-vdW and RPBE are single points on those structures. optB88-vdW is close kin to rev-vdW-DF2, so their agreement shows little, and RPBE has no dispersion, so it binds large fragments too weakly. A star marks what is adsorbed. Each fragment is alone in its cell on a clean face, where a film that grows is crowded and rough. Energies are electronic, with no zero-point energy unless they say so. The slab is Ti48N48, with its lowest 48 atoms held, in a cell of 1.07 nm² by 22.5 Å, with a dipole correction. Its k-mesh is 2×2 shifted for structures and 3×3 for energies, which are extrapolated from a Gaussian smearing of 0.2 eV. Each energy had a search for lower electronic states. rev-vdW-DF2's also tested for a magnet, and the other methods have spin only where it found one. Wavenumbers are with the slab held still, so by the reduced mass the stretch of a bond to one of its atoms is too low, by up to about half where that atom is much the lighter. Reactants and products are each at their lowest found, and apart, from runs that aren't among those timed here. Atoms count as bonded within 1.22 times the sum of their covalent radii plus 0.1 Å, and hollows of different stacking aren't told apart.", "search": "The learned potential PET-MAD began 18 scans and 40 guesses with the bonds half made, and refined the lowest, which it also tried at 24 other places. Another learned potential climbed from 32 copies of the lowest tops. DFT tried 4 of the lowest paths, and a lower one may exist. Moves between sites and conformers are taken to be faster than the step. One calculator jumped between all these structures, which is the likely cause of any warning on its trajectory's energy.", "known_errors": ["Against 15 barriers of small molecules on Ru, Rh, Ir and NiAl, derived from measurements (three are those of functionals that match molecular beams, one of them RPBE), the mean absolute error was 0.41 eV (46% of the mean size) in rev-vdW-DF2, 0.50 (55%) in r²SCAN+rVV10, 0.35 (39%) in optB88-vdW and 0.16 (18%) in RPBE. On average rev-vdW-DF2 put the 7 from the gas 0.56 eV (77%) too low, the 5 splittings on the surface 0.29 eV (31%) too low and the 3 recombinations 0.28 eV (22%) too high. In rev-vdW-DF2, 29 differences between them of over 0.2 eV (0.87 on average) were 58% off, and 86% had the right sign. So rev-vdW-DF2 missed our pass mark (0.2 eV and 25%, with differences under 50% off and 85% right in sign). RPBE met it. Trends between faces are barely tested. No measured case had a halogen, a precursor or a large ligand, or was on Mo or a silicide.", "In all 26 whole reactions that were checked against tabulated enthalpies (of metal halides, carbonyls and RuO₄), all four methods put the way from the gaseous precursor to the film too far uphill, by a mean 1.6 to 1.9 eV a molecule (47% to 57% of the mean size). Their spread doesn't show this error, and how it's shared among the steps is unknown.", "A random 162 steps were searched again on PET-MAD alone, about three times as hard and from another seed. In rev-vdW-DF2 its top was over 0.1 eV lower (about 14% of a typical barrier) in 24, and that much higher in 11. Only 10 of the lower ones were converged saddles that lead to the products, and those were at most 0.5 eV lower.", "As a test of the program alone, VASP made r²SCAN+rVV10 single points on the same structures for 1099 steps of smaller fragments without spin. Its barriers differed from our DFT code's by a mean 0.004 eV (0.6% of their mean size), and by at most 0.03."], "outcome": "The top is a saddle that was converged on DFT's forces, with a negative curvature along its mode. DFT relaxations from its two sides gave the structures before and after it. Those could stop at 0.05 eV/Å, so either may be a shelf and no true minimum.", "top_above_the_reactants_eV": {"rev-vdW-DF2": 1.15, "r²SCAN+rVV10": 1.21, "optB88-vdW": 1.12, "RPBE": 1.15, "range": "0.09 eV, 8% of their mean size (0.09 eV without RPBE)"}, "reaction_energy_eV": {"rev-vdW-DF2": 1.01, "r²SCAN+rVV10": 1.28, "optB88-vdW": 1.01, "RPBE": 1.09, "range": "0.27 eV, 25% of their mean size (0.27 eV without RPBE)", "signs": "agree"}, "rates": {"about": "By transition-state theory, at kT/h over the highest in free energy of the top and the two sides, with no tunnelling, diffusion or count of equivalent paths. Where two fragments meet, a constant is per site, and is to be multiplied by both coverages. The adsorbate's atoms vibrate harmonically on a rigid slab, with imaginary modes and those under 50 cm⁻¹ raised to that, which understates the entropy of what is loosely bound.", "°C": [200, 300, 400], "forward": {"rev-vdW-DF2_zero_point_change_to_the_top_eV": -0.01, "rev-vdW-DF2_prefactor_over_the_top_at_300_°C_per_s": "3.4e+12", "log10_rate_constant_per_s": {"rev-vdW-DF2": [0.5, 2.6, 4.1], "r²SCAN+rVV10": [-1.0, 1.5, 3.2], "optB88-vdW": [0.7, 2.8, 4.3], "RPBE": [0.4, 2.6, 4.1], "range": [1.7, 1.3, 1.1], "range_without_RPBE": [1.7, 1.3, 1.1]}}, "backward": {"rev-vdW-DF2_zero_point_change_to_the_top_eV": -0.02, "rev-vdW-DF2_prefactor_over_the_top_at_300_°C_per_s": "7.9e+12", "log10_rate_constant_per_s": {"rev-vdW-DF2": [11.6, 11.9, 12.1], "r²SCAN+rVV10": [13.0, 13.1, 13.1], "optB88-vdW": [11.9, 12.1, 12.2], "RPBE": [12.4, 12.5, 12.6], "range": [1.4, 1.2, 1.0], "range_without_RPBE": [1.4, 1.2, 1.0]}}}, "in_rev-vdW-DF2": {"apart": {"TiCl*": "Ti to 1 N and 4 Ti; Cl to 1 Ti", "Ti*": "Ti to 2 N and 2 Ti", "Cl*": "Cl to 1 Ti"}, "along_the_path": {"before": {"eV_against_the_top_on_the_structures_mesh": -1.15, "parting_Ti1–Cl2_Å": 2.33, "bonded": "Ti to 1 N and 4 Ti; Cl to 1 Ti"}, "top": {"eV_against_the_top_on_the_structures_mesh": 0.0, "parting_Ti1–Cl2_Å": 3.52, "bonded": "Ti to 1 N and 4 Ti; Cl to 1 Ti"}, "after": {"eV_against_the_top_on_the_structures_mesh": -0.13, "parting_Ti1–Cl2_Å": 4.72, "bonded": "Ti to 1 N and 4 Ti; Cl to 1 Ti"}}, "at_the_top": {"bonds_to_the_slab_Å": {"Ti1–N(s)": [1.87], "Ti1–Ti(s)": [2.76, 2.84, 3.05, 3.13], "Cl2–Ti(s)": [2.58]}, "bader_charge_e": -0.12, "bader_charges_e": {"Ti1": 0.62, "Cl2": -0.74}, "work_function_eV": {"clean": 3.17, "with_it": 3.7}, "d_band_centre_of_the_bonded_atoms_when_clean_eV": 0.79, "moment_of_the_cell_μB": 1.53, "largest_move_of_a_slab_atom_Å": 0.15, "wavenumbers_cm-1": "78i 66 101 106 188 314", "structure_Å": "Ti1 0.00 0.00 1.85; Cl2 2.88 1.95 2.39; Ti(s) -0.68 1.95 -0.11; Ti(s) -2.37 -0.64 -0.09; Ti(s) 0.19 -2.35 -0.09; Ti(s) 1.94 0.24 -0.10; N(s) -0.22 -0.20 0.00; Ti(s) 3.47 2.69 0.00"}}, "notes": ["In r²SCAN+rVV10 the top lies below the reactants or the products, so the barrier is only the rise to the higher of those."], "run_times": ["a search for a fragment's poses with the learned potential PET-MAD (98 atoms): 219 s on 16 vCPUs (Intel Xeon).", "a search for a step's saddles with the learned potential PET-MAD (98 atoms): 660 s on 16 vCPUs (Intel Xeon).", "rev-vdW-DF2 search for a saddle and its ends in our DFT code, with the learned potential PET-MAD choosing the steps, 2 runs (98 atoms): 547 to 2,392 s each on 16 vCPUs (AMD EPYC, Intel Xeon).", "rev-vdW-DF2 relaxation of a slab in our DFT code (96 atoms): 72 s on 16 vCPUs (Intel Xeon).", "rev-vdW-DF2 single point on a slab in our DFT code, with a search for lower electronic states, 3 runs (96 to 98 atoms): 50 to 760 s each on 16 vCPUs (AMD EPYC, Intel Xeon).", "r²SCAN+rVV10 single point on a slab in our DFT code, with a search for lower electronic states, 2 runs (96 to 98 atoms): 131 to 720 s each on 16 vCPUs (AMD EPYC).", "optB88-vdW single point on a slab in our DFT code, with a search for lower electronic states, 2 runs (96 to 98 atoms): 105 to 518 s each on 16 vCPUs (Intel Xeon).", "RPBE single point on a slab in our DFT code, with a search for lower electronic states, 2 runs (96 to 98 atoms): 47 to 266 s each on 16 vCPUs (AMD EPYC, Intel Xeon).", "searches for saddles and their ends with a learned potential, and not DFT (98 atoms): 17 s on one shared H100.", "rev-vdW-DF2 force constants of an adsorbate by finite differences in our DFT code (98 atoms): 330 s on 16 vCPUs (AMD EPYC)."]}